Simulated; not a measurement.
{"formula": "C10H14DyN3O10", "space_group": "P-1", "property": "relaxed structure and formation energy", "method": {"name": "r²SCAN+rVV10", "program": "our DFT code", "known_error": "On molecular and organic crystals with hydrogen in our tests, none with a Hubbard U, it put 14 formation energies 0.1 eV per atom below their measured enthalpies, and made volumes 5% too small, on average. Its competing phases and elements may have used any of our builds. Put on one zero, their energies agreed within 0.13 meV per atom in nine of ten, but about one magnetic run in fifty ended in another state."}, "notes": ["DFT took every step of the relaxation. No distortion of lower symmetry was looked for, except any that an order of spins or orbitals brings, so the crystal may be unstable against one.", "The hull is built from a list of measured and predicted phases of these elements, in the same method. Most of those were relaxed by a learned potential and then loosely by DFT, which in a few left the potential's cell as it was.", "The formation energy leaves out zero-point energy, which matters with so much hydrogen.", "An organic compound can lie far above the hull and still keep, since its bonds change only over high barriers.", "The groups are judged by their atoms' distances, and leave out bonds to metals.", "A label such as N1 counts that element's sites, in the structure's order.", "Our list of phases has no other structure of this formula, so none was compared.", "Dy is calculated as trivalent, with its 4f electrons held in the core, so their moment and levels are left out. Its PAW file is pslibrary's, regenerated with an added f projector that was set by agreement with VASP.", "Holding 4f in the core leaves false steps in formation energy from one lanthanide to the next. In our tests against measurement, and relative to La₂O₃, the sesquioxides in plain r²SCAN are bound too weakly by 0.4 eV for each Pr, 0.25 for Nd and 0.1 for Sm, and too strongly by up to 0.1 for Tb to Er and 0.2 for Tm. Gd's and Lu's, with 4f in the valence, are 0.15 and 0.2 too weak on that scale. The steps are smaller in alloys. The energy above the hull mostly cancels these steps. A frozen 4f shell overstates the lanthanides' contraction. In our r²SCAN tests against measured cells, insulators' volumes were typically 2% too large with Pr or Nd and 1 to 2% too small with Dy to Tm, against 0.5% too large with Y, La or Lu.", "The gap in r²SCAN+rVV10 is usually too narrow, but the 4f levels that are left out, above all Pr's and Tb's, can really lie inside a wide gap, and make the real one narrower still."], "values": {"formation_energy_eV_per_atom": -0.565, "energy_above_hull_meV_per_atom": 430, "band_gap_eV": 2.53, "gap_is_direct": true, "least_direct_gap_eV": 2.53, "density_g_per_cm3": 2.19, "volume_Å3_per_atom": 9.95, "magnetic_order_without_4f_moments": "none", "covalent_groups_of_non_metals_per_formula_unit": {"NO3": 2, "C2H3N": 1, "C8H9O3": 1, "H2O": 1}, "dimensions_of_bonding": 0, "is_polar": false, "nearest_neighbours_Å": {"H–O": 0.98, "H–C": 1.08, "N–C": 1.15, "N–O": 1.22, "C–O": 1.33, "Dy–O": 2.25}, "neighbours": {"N1 and N2": "3 O at 1.22 to 1.28 Å", "N3": "1 C at 1.15 Å", "H1, H3, H5, H6, H7, H8, H9, H10, H11, H12, H13 and H14": "1 C at 1.08 to 1.09 Å", "H2": "1 O at 0.98 Å, facing 1 O at 1.74 Å (O–H···O 166°)", "H4": "1 O at 0.98 Å, facing 1 N at 1.79 Å (O–H···N 167°)", "Dy": "9 O at 2.25 to 2.48 Å", "C1 and C10": "3 H at 1.09 Å and 1 O at 1.43 to 1.44 Å", "C2": "1 N at 1.15 Å and 1 C at 1.44 Å (N–C–C 180°)", "C3, C5 and C7": "1 O at 1.33 to 1.39 Å and 2 C at 1.38 to 1.39 Å", "C4": "3 H at 1.09 Å and 1 C at 1.44 Å", "C6, C8 and C9": "1 H at 1.08 Å and 2 C at 1.38 to 1.39 Å (C–C–C 118 to 122°)", "O1, O3, O8 and O9": "1 N at 1.26 to 1.28 Å and 1 Dy at 2.39 to 2.48 Å", "O2 and O7": "1 N at 1.22 to 1.23 Å", "O4": "1 C at 1.33 Å and 2 Dy at 2.25 and 2.27 Å", "O5 and O10": "2 C at 1.38 to 1.44 Å (117° apart) and 1 Dy at 2.47 to 2.48 Å", "O6": "2 H at 0.98 Å (105° apart) and 1 Dy at 2.33 Å"}, "shortest_distances_of_other_pairs_Å": {"Dy–Dy": 3.77}, "lowest_mixture_of_other_formulas": [{"formula": "(NH4)4(CO3)(HCO3)2·H2O", "space_group": "Fmm2", "share_of_atoms": 0.487, "formation_energy_eV_per_atom": -0.915, "structure_is_from": "the Materials Project"}, {"formula": "Dy(CO3)(OH)", "space_group": "P2_12_12_1", "share_of_atoms": 0.184, "formation_energy_eV_per_atom": -2.412, "structure_is_by_analogy": true}, {"formula": "C", "share_of_atoms": 0.184}, {"formula": "NH4CH2O2N", "space_group": "Ibam", "share_of_atoms": 0.145, "formation_energy_eV_per_atom": -0.731, "structure_is_from": "the Materials Project"}], "energy_above_that_mixture_meV_per_atom": 430}, "structure": {"cell": {"a": 8.702, "b": 9.167, "c": 10.938, "alpha": 68.35, "beta": 84.25, "gamma": 68.88}, "sites": [["N", "2i", 0.0659, 0.0899, 0.0981], ["N", "2i", 0.1237, 0.6387, 0.6566], ["N", "2i", 0.2814, 0.146, 0.5618], ["H", "2i", 0.0561, 0.6357, 0.3816], ["H", "2i", 0.1007, 0.0995, 0.8156], ["H", "2i", 0.1797, 0.0269, 0.3579], ["H", "2i", 0.2233, 0.1662, 0.7177], ["H", "2i", 0.2277, 0.4463, 0.445], ["H", "2i", 0.2589, 0.6391, 0.3497], ["H", "2i", 0.2799, 0.7832, 0.7383], ["H", "2i", 0.3577, 0.0793, 0.2976], ["H", "2i", 0.3157, 0.8237, 0.9414], ["H", "2i", 0.3785, 0.8822, 0.4244], ["H", "2i", 0.3834, 0.7359, 0.1549], ["H", "2i", 0.4416, 0.9157, 0.0764], ["H", "2i", 0.4639, 0.2349, 0.7684], ["H", "2i", 0.4866, 0.3875, 0.3561], ["Dy", "2i", 0.0848, 0.3802, 0.8857], ["C", "2i", 0.1806, 0.565, 0.3635], ["C", "2i", 0.2902, 0.0872, 0.4833], ["C", "2i", 0.2903, 0.4175, 0.0886], ["C", "2i", 0.3022, 0.0145, 0.3849], ["C", "2i", 0.3133, 0.4406, 0.2035], ["C", "2i", 0.4005, 0.7251, 0.7871], ["C", "2i", 0.4247, 0.3228, 0.0367], ["C", "2i", 0.4204, 0.7499, 0.902], ["C", "2i", 0.4679, 0.3703, 0.2667], ["C", "2i", 0.485, 0.7833, 0.1381], ["O", "2i", 0.0449, 0.8306, 0.9924], ["O", "2i", 0.0565, 0.9712, 0.1955], ["O", "2i", 0.0382, 0.6715, 0.7504], ["O", "2i", 0.1423, 0.4816, 0.0297], ["O", "2i", 0.1692, 0.5359, 0.2444], ["O", "2i", 0.1742, 0.1635, 0.8032], ["O", "2i", 0.148, 0.7465, 0.5597], ["O", "2i", 0.1878, 0.1375, 0.0847], ["O", "2i", 0.1839, 0.4833, 0.6708], ["O", "2i", 0.3837, 0.311, 0.9226]], "relaxed_in": "r²SCAN+rVV10", "before_relaxation": {"source": "a measured one from the Crystallography Open Database", "space_group": "P-1", "cell": {"a": 8.991, "b": 9.402, "c": 11.115, "alpha": 68.23, "beta": 83.26, "gamma": 67.54}, "sites": [["N", "2i", 0.0636, 0.0908, 0.0981], ["N", "2i", 0.1417, 0.6186, 0.6597], ["N", "2i", 0.2775, 0.1357, 0.5647], ["H", "2i", 0.0683, 0.619, 0.3831], ["H", "2i", 0.115, 0.104, 0.823], ["H", "2i", 0.1924, 0.0164, 0.3736], ["H", "2i", 0.22, 0.163, 0.739], ["H", "2i", 0.2197, 0.4557, 0.4303], ["H", "2i", 0.2411, 0.6219, 0.346], ["H", "2i", 0.3093, 0.7563, 0.7605], ["H", "2i", 0.3182, 0.0963, 0.304], ["H", "2i", 0.3415, 0.7981, 0.9475], ["H", "2i", 0.3767, 0.9162, 0.4054], ["H", "2i", 0.4064, 0.7396, 0.1533], ["H", "2i", 0.448, 0.8975, 0.081], ["H", "2i", 0.4726, 0.2239, 0.7826], ["H", "2i", 0.4732, 0.3907, 0.3324], ["Dy", "2i", 0.0856, 0.3775, 0.8882], ["C", "2i", 0.1739, 0.5589, 0.3607], ["C", "2i", 0.2836, 0.0858, 0.4847], ["C", "2i", 0.2845, 0.4128, 0.0884], ["C", "2i", 0.2935, 0.0236, 0.3837], ["C", "2i", 0.3064, 0.4385, 0.2003], ["C", "2i", 0.4115, 0.7134, 0.7984], ["C", "2i", 0.4185, 0.3234, 0.0356], ["C", "2i", 0.4299, 0.7394, 0.9103], ["C", "2i", 0.4589, 0.3745, 0.2576], ["C", "2i", 0.4898, 0.784, 0.137], ["O", "2i", 0.0479, 0.8239, 0.9894], ["O", "2i", 0.0531, 0.9738, 0.1919], ["O", "2i", 0.0631, 0.6583, 0.7526], ["O", "2i", 0.1378, 0.471, 0.0349], ["O", "2i", 0.1628, 0.5285, 0.2439], ["O", "2i", 0.1701, 0.1629, 0.805], ["O", "2i", 0.1731, 0.7194, 0.5636], ["O", "2i", 0.1838, 0.132, 0.0837], ["O", "2i", 0.1878, 0.4686, 0.6729], ["O", "2i", 0.3789, 0.3074, 0.9244]]}}, "measured": ["Measured at 296 K: a = 8.991 Å, b = 9.402 Å, c = 11.115 Å, α = 68.23°, β = 83.26° and γ = 67.54° (Kong et al., Dalton transactions, 2021; COD 7705956). The relaxed volume is 6.2% smaller. In the measured cell, the relaxed fractional coordinates put every atom but H within 0.27 Å of its measured place, and every H within 0.34 Å. A measured place of H is often rough, above all where it was found with X-rays, which hardly see H and put it too near the atom that it is bonded to."], "notes_on_the_results": {"notes": ["Its volume ends 6% smaller than in the measured structure from which it began. The calculation leaves out thermal and zero-point expansion.", "Through their 3 O, N1 and N2 each share an edge with 1 Dy. Through its 9 O, Dy shares edges with 2 N and 1 Dy. That count leaves out C.", "The strongest bonds, judged by their lengths, form separate Dy₂C₁₆O₂₀N₄H₂₂ and C₂H₃N groups, and the shortest contact between those is H–O at 1.74 Å. That joins two of one kind of part, and not parts of different kinds. Between atoms other than H it is O–O at 2.71 Å.", "The formation energy is relative to N₂ molecules, H₂ molecules, hcp Dy (taken without spin, though weak 5d moments would lower that metal by about 20 meV per atom in r²SCAN with 4f frozen), graphite and O₂ molecules.", "No moments survive from a start with parallel spins.", "The band gap is direct, at Γ. The valence bands are as high at the zone-boundary point k = (0.5, 0, −0.5), to within 0.01 eV. Here k is in the reciprocal axes of the conventional cell."]}, "run_times": {"relaxation_and_ground_state": ["The learned potential PET-OMat, first guess at the structure, which DFT may not use (76 atoms): 48 s on 4 vCPUs (Intel Xeon).", "Our DFT code, r²SCAN+rVV10 single point, 2 runs (76 atoms, spin-polarised): 12 s (12 k-points) and 24 s (18 k-points) on 16 vCPUs (AMD EPYC).", "Our DFT code, r²SCAN+rVV10 relaxation, 6 runs (76 atoms): from 24 s (18 k-points, 2 steps) to 1.8 min (18 k-points, 15 steps) on 16 vCPUs, summing to 5.8 min.", "Our DFT code, r²SCAN+rVV10 single point with band energies, 2 runs (76 atoms, 18 k-points): 16 s (bands at 30 k-points) and 26 s (bands at 69 k-points) on 16 vCPUs (AMD EPYC).", "Together these used 1.9 vCPU-hours."]}}